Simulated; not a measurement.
{"formula": "InP", "space_group": "F-43m", "property": "point defect", "of": {"defect": "interstitial Cr"}, "method": {"name": "HSE06 supercell at one k-point, with the atoms relaxed from where r²SCAN+rVV10 left them after a search in PBEsol, and corrected for its size, with r²SCAN+rVV10's changes of energy in a larger supercell of 128 atoms", "program": "VASP 6.6.1, with our DFT code for the band gap and the permittivities, our DFT code for the step to the valence-band top, and pydefect 0.10.1 for the correction", "known_error": "Twelve levels of V to Ni in five semiconductors, none an oxide or halide, lay 0.2 eV too near the valence band on average and up to 0.75; those tests had no larger supercell and no relaxation in the hybrid. This method failed a later check on impurities of many sorts, though it would have passed without the cases in Ge. It missed 11 of 52 measured levels, and we allowed at most a fifth. With each missed one put at a band edge, it was off by 17% of the gap on average, and a guess of mid-gap by 24%. That leaves out 54 more, which it hadn't settled or hadn't been run for. Of the 33 in hosts other than Ge it missed 2, and was off by 9%, against that guess's 24%. Any check of this hybrid's levels against measurement, here or in the notes, used r²SCAN's step from the supercell's highest filled level to the valence-band top. None was repeated with the hybrid's own step, which is used here. That step is calculated in our DFT code, and is taken to be the same in VASP."}, "notes": ["Charges from +4 to −2 were calculated, in a supercell of 54 atoms whose images lie 12.5 Å apart. There, at one mean-value k-point, away from Γ, VASP relaxed 39 defect structures with PBEsol, and then, with r²SCAN+rVV10, the best at each charge that the defect held. A relaxation stops, often at its first step in the second functional, once it is predicted to gain under 4 meV more in the first or 8 meV in the second, and that gain is counted. One that runs out of steps may have up to 50 meV left. The size correction (after Kumagai and Oba) uses a static permittivity of 12.5.", "Only its likeliest places were calculated, so a lower one may have been missed. Only the nearest neighbours are listed, so longer bonds may be left out."], "caution": "Some of these results are doubtful; see the notes after them.", "structure": {"cell": {"a": 5.886}, "sites": [["In", "4a", 0, 0, 0], ["P", "4c", 0.25, 0.25, 0.25]], "relaxed_in": "r²SCAN+rVV10", "starting_structure": "a measured one from the Crystallography Open Database"}, "values": {"host_band_gap_eV": 1.42, "stable_charges": [2, 1, 0], "further_charges_may_be_stable": true, "transition_levels": [{"charges": "+2/+1", "above_valence_band_eV": 0.13, "below_conduction_band_eV": 1.28}, {"charges": "+1/0", "above_valence_band_eV": null, "below_conduction_band_eV": null}]}, "ground_state": {"method": "r²SCAN+rVV10", "program": "our DFT code", "energy_above_hull_meV_per_atom": 0, "magnetic_order": "none"}, "notes_on_the_results": {"notes": ["VASP then relaxed the perfect cell and six of the defect's structures in HSE06, on the same lattice but without dispersion forces. The perfect cell's atoms hardly moved. The valence-band top is the perfect cell's highest level, moved by HSE06's own step from its k-point to the true top, and the gap of 1.4 eV is HSE06's by our DFT code. The step from the perfect cell's highest filled level to the valence-band top is 0.14 eV, by two HSE06 runs in our DFT code on r²SCAN+rVV10's structures: the perfect supercell at its one k-point, and the crystal's own cell on a k-mesh. Having only one k-point shifts that level, usually downwards through the exact exchange, and counting the step from it cancels that error.", "With r²SCAN+rVV10, VASP also relaxed the states that are stable or nearly so in a larger supercell, of 128 atoms whose images lie 16.6 Å apart, and corrected them likewise. That changed their energies by −0.05 eV at +3, +0.05 eV at +2 and 0.00 eV at +1. HSE06 wasn't run in that cell, and its energies at those charges are given the same changes.", "As the Fermi level rises through the gap, the defect's charge goes from +2 to +1, then 0. (+2/+1) lies 0.13 eV above the valence-band top and 1.28 eV below the conduction-band bottom. (+1/0) isn't settled: at a charge of 0, a further electron may well be held like the one before it, but this method can't show by how much. It isn't known whether the defect can turn negative.", "Counting from the valence-band top, the study from r²SCAN+rVV10's energies, in the same gap, has (+2/+1) at 0.23 eV; (+1/0) not settled.", "At a charge of +2, with four unpaired electrons and 95% of the atoms' spin on one Cr, it has 4 P at 2.47 to 2.55 Å. At a charge of +1, with five unpaired electrons and 96% of the atoms' spin on one Cr, it has 4 P at 2.55 Å and 6 In at 3.02 to 3.06 Å.", "In HSE06 some of the charge is in a band at a charge of 0 and −1, so those are left out.", "The defect's own relaxation in HSE06 gained 0.00 eV at +3, 0.01 eV at +2, 0.02 eV at +1 and 0.14 eV at −2.", "Where Cr has a partly filled d or f shell, its levels are less sure, since its starting structures and spins come from semilocal functionals, and a hybrid too can misplace such a shell. That near the valence-band top, and at so high a charge, (+2/+1) may not lie in the gap at all, given the error of the correction for the cell's size.", "These further numbers aren't settled. A state at a charge of 0 isn't counted, since some of the charge is in a band. If it is counted, then by HSE06's own states, at +3, +2, +1, 0, −1 and −2, (+1/0) lies 0.87 eV inside the conduction band. The energy of so spread an electron depends on the cell. At its one k-point, the perfect crystal's lowest empty level lies 1.17 eV above the conduction-band bottom, and the electron gains up to 0.10 eV by exchange with itself.", "The remaining notes are on the crystal's structure and ground state.", "At its size, the gap in r²SCAN+rVV10 is typically 20 to 40% too narrow, by our tests, and can be under half the real one."]}, "run_times": {"this_property": ["Our DFT code, r²SCAN single point, 2 runs (2 atoms): 2 s (6×6×6 k-mesh) and 3 s (9×9×9 k-mesh) on 4 vCPUs (Intel Xeon).", "Our DFT code, r²SCAN single point with band energies, 3 runs (2 atoms): from 4 s (7×7×7 k-mesh, bands at 4 k-points) to 7 s (6×6×6 k-mesh, bands at 45 k-points) on 4 vCPUs, summing to 17 s.", "Our DFT code, HSE06 single point with band energies (2 atoms, 7×7×7 k-mesh, bands at 2 k-points): 11 s on 16 vCPUs (AMD EPYC).", "Our DFT code, r²SCAN DFPT Γ-point phonons, permittivity and Born charges with their ground state (2 atoms, 432 k-points, 2,000-point k-mesh for the density and further k-points of its own for the field's response): 14 s on 4 vCPUs (AMD EPYC).", "pydefect, finite-size charge corrections, 48 runs: 2 to 3 s each on 4 vCPUs (AMD EPYC), summing to 1.9 min.", "Our DFT code, HSE06 single point of the perfect supercell for the step to the valence-band top (54 atoms, 1 k-point): 25 s on 16 vCPUs (Intel Xeon).", "Our DFT code, HSE06 single point with band edges for the step to the valence-band top (2 atoms, 576 k-points): 11 s on 16 vCPUs (Intel Xeon).", "Its runs, timed or not, include those on the perfect crystal, and the semilocal search for the defect's structures."]}}